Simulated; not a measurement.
{"fragment": "CH3CHNCH3", "formula": "C3H7N", "face": "θ-CuAl₂(001)", "about": "Part of a network of reactions for the thermal atomic layer deposition of CuAl2 on itself. The slab was cut from the crystal at rev-vdW-DF2's lattice (a = 6.044, c = 4.870 Å), and is 7.1 Å thick, with its lowest 55% of atoms held and Al outermost. In rev-vdW-DF2 it had the lowest surface energy of 29 endings of 9 low-index faces that aren't polar, each in its smallest cell, at chemical potentials midway between those of the film's equilibria with its two neighbouring solids. In rev-vdW-DF2's tests of this slab with Cl, CO and an adatom, a finer k-mesh than the energies' moved an energy of adsorption by up to 0.07 eV (5.8%), a wider cell (where the site was the same) by 0.02 eV (1.8%), and more held layers by 0.10 eV (8.0%), where the percentages are of those energies' mean size. The film is taken to be this form of the crystal, though it may grow in another, or be amorphous.", "method": "Plane-wave PAW DFT. rev-vdW-DF2 made the structures and vibrations, from starts that learned potentials proposed, and r²SCAN+rVV10, optB88-vdW and RPBE are single points on those structures. optB88-vdW is close kin to rev-vdW-DF2, so their agreement shows little, and RPBE has no dispersion, so it binds large fragments too weakly. A star marks what is adsorbed. Each fragment is alone in its cell on a clean face, where a film that grows is crowded and rough. Energies are electronic, with no zero-point energy unless they say so. The slab is Al64Cu24, with its lowest 48 atoms held, in a cell of 1.46 nm² by 25 Å, with a dipole correction. Its k-mesh is 3×3 for structures and 3×3 for energies, which are extrapolated from a Gaussian smearing of 0.2 eV. Each energy had a search for lower electronic states. rev-vdW-DF2's also tested for a magnet, and the other methods have spin only where it found one. Free molecules and solids were relaxed in rev-vdW-DF2 too, in cells and meshes of their own, and each method has one cutoff for them and the slab. Atoms count as bonded within 1.22 times the sum of their covalent radii plus 0.1 Å, and hollows of different stacking aren't told apart. Wavenumbers are with the slab held still, so by the reduced mass the stretch of a bond to one of its atoms is too low, by up to about half where that atom is much the lighter.", "search": "The learned potential PET-MAD relaxed 112 starts, which were made by docking it at random sites. It then tried 64 changes to the lowest. Another learned potential relaxed 144 more starts. DFT relaxed 3 of the proposed structures.", "known_errors": ["Against 9 binding energies of H, O and small molecules on Ru, Rh and Ir, derived from measurements, the mean absolute error was 0.33 eV (29% of the mean size) in rev-vdW-DF2, 0.49 (43%) in r²SCAN+rVV10, 0.33 (29%) in optB88-vdW and 0.29 (25%) in RPBE. In rev-vdW-DF2, all of them were too strong. RPBE's error is mostly that of NH₃ and two alkanes, which it binds too weakly or not at all. In rev-vdW-DF2, 7 differences between them of over 0.2 eV (0.61 on average) were 25% off, and 100% had the right sign. So rev-vdW-DF2 missed our pass mark (0.2 eV and 25%, with differences under 50% off and 85% right in sign). Trends between faces are barely tested. No measured case had a halogen, a precursor or a large ligand, or was on Mo or a compound.", "A random 75 early fragments were searched again, about three times as hard and from another seed. In rev-vdW-DF2 that found a state over 0.1 eV lower (3% of a mean formation energy) in 6 of them, by at most 0.8 eV. The larger ones among them had had about 50 to 65 starts on PET-MAD, where later ones have 112."], "adsorption_energy_eV": {"reaction": "CH3CHNCH3(g) → CH3CHNCH3*", "rev-vdW-DF2": -2.16, "r²SCAN+rVV10": -2.42, "optB88-vdW": -2.24, "RPBE": -1.15, "range": "1.27 eV, 64% of their mean size (0.26 eV without RPBE)", "signs": "agree"}, "formation_energy_eV": {"reaction": "3 CH4(g) + NH3(g) → CH3CHNCH3* + 4 H2(g)", "rev-vdW-DF2": 1.3, "r²SCAN+rVV10": 1.49, "optB88-vdW": 1.17, "RPBE": 2.65, "range": "1.48 eV, 90% of their mean size (0.32 eV without RPBE)", "signs": "agree"}, "desorption": {"about": "Whole, by detailed balance with an ideal gas, assuming that every collision sticks with no barrier, on 15 sites a nm². It may react sooner. The adsorbate's atoms vibrate harmonically on a rigid slab, with imaginary modes and those under 50 cm⁻¹ raised to that, which understates the entropy of what is loosely bound.", "°C": [200, 300, 400], "rev-vdW-DF2_zero_point_change_on_adsorbing_eV": 0.04, "free_energy_of_adsorption_at_10_Pa_eV": {"rev-vdW-DF2": [-0.75, -0.46, -0.18], "r²SCAN+rVV10": [-1.01, -0.72, -0.43], "optB88-vdW": [-0.83, -0.54, -0.26], "RPBE": [0.26, 0.55, 0.83]}, "log10_rate_constant_per_s": {"rev-vdW-DF2": [-3.9, -0.1, 2.6], "r²SCAN+rVV10": [-6.7, -2.3, 0.7], "optB88-vdW": [-4.8, -0.8, 2.0], "RPBE": [6.8, 8.8, 10.2], "range": [13.5, 11.1, 9.5], "range_without_RPBE": [2.8, 2.2, 1.9]}}, "in_rev-vdW-DF2": {"bonded": "C to 1 Al; N to 2 Al", "bonds_to_the_slab_Å": {"C5–Al(s)": [2.04], "N7–Al(s)": [1.99, 1.99]}, "own_bonds_Å": {"C1–C5": 1.53, "C5–N7": 1.51, "N7–C8": 1.49}, "bader_charge_e": -1.62, "bader_charges_e": {"C1": 0.01, "C5": -0.32, "N7": -1.53, "C8": 0.29}, "work_function_eV": {"clean": 4.06, "with_it": 3.77}, "largest_move_of_a_slab_atom_Å": 0.3, "wavenumbers_cm-1": "102 138 154 187 211 245 289 316 363 499 571 777 904 967 1013 1057 1083 1106 1159 1292 1350 1386 1411 1421 1441 1449 2856 2884 2897 2950 2954 2983 2990", "poses_and_their_eV_above_it_on_the_structures_mesh": [["C to 1 Al; N to 2 Al", 0.0], ["C to 1 Al; N to 2 Al", 0.17]], "structure_Å": "C1 0.00 0.00 2.88; H2 -0.73 -0.76 3.19; H3 -0.57 0.83 2.41; H4 0.47 0.39 3.80; C5 0.99 -0.62 1.89; H6 1.57 -1.41 2.41; N7 2.00 0.39 1.37; C8 2.75 1.05 2.46; H9 2.12 1.74 3.03; H10 3.60 1.62 2.05; H11 3.16 0.29 3.15; Al(s) 0.11 -1.48 0.27; Al(s) 3.12 -0.50 -0.02; Al(s) 1.11 1.54 0.00"}, "run_times": ["a search for a fragment's poses with the learned potential PET-MAD (99 atoms): 673 s on 16 vCPUs (AMD EPYC).", "relaxations with a learned potential, and not DFT (99 atoms): 16 s on one shared H100.", "rev-vdW-DF2 relaxation of a slab, 4 runs (88 to 99 atoms): 45 to 196 s each on 16 vCPUs (AMD EPYC).", "rev-vdW-DF2 single point on a slab, with a search for lower electronic states, 3 runs (88 to 99 atoms): 29 to 260 s each on 16 vCPUs (AMD EPYC).", "r²SCAN+rVV10 single point on a slab, with a search for lower electronic states, 2 runs (88 to 99 atoms): 112 to 181 s each on 16 vCPUs (AMD EPYC).", "optB88-vdW single point on a slab, with a search for lower electronic states, 2 runs (88 to 99 atoms): 32 to 55 s each on 16 vCPUs (AMD EPYC).", "RPBE single point on a slab, with a search for lower electronic states, 2 runs (88 to 99 atoms): 34 to 53 s each on 16 vCPUs (AMD EPYC).", "rev-vdW-DF2 force constants of an adsorbate by finite differences in the DFT code, 2 runs (99 atoms): 837 to 1,182 s each on 16 vCPUs (AMD EPYC)."]}